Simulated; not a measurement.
{"formula": "P2Se5", "space_group": "P2_1/c", "property": "relaxed structure and ground state", "method": {"name": "r²SCAN", "program": "ABINIT 10.8.3", "in_general": "The crystal is relaxed with density functional theory in ABINIT, a plane-wave PAW code, using r²SCAN, a meta-GGA functional, with spin. DFT starts from a learned potential's guess (PET-MAD or PET-OMat) where that lies near the starting structure, and from the starting structure too where the guess goes far. A few collinear magnetic orders are tried wherever a moment survives, and the relaxation keeps the starting symmetry unless such an order lowers it. All this is at 0 K, for perfectly ordered crystals, without zero-point energy, spin–orbit coupling, a Hubbard U or long-range dispersion forces. ABINIT's PAW files are the JTH set, which was made with PBE."}, "structure": {"cell": {"a": 7.063, "b": 21.169, "c": 5.968, "beta": 114.17}, "sites": [["P", "4e", 0.2199, 0.0493, 0.2992], ["P", "4e", 0.226, 0.1657, 0.6883], ["Se", "4e", 0.0557, 0.6895, 0.1564], ["Se", "4e", 0.065, 0.6047, 0.4308], ["Se", "4e", 0.226, 0.0587, 0.6793], ["Se", "4e", 0.4962, 0.6889, 0.8906], ["Se", "4e", 0.4965, 0.6044, 0.1629]], "relaxed_in": "r²SCAN", "starting_structure": "a measured one from the Crystallography Open Database", "before_relaxation": {"space_group": "P2_1/c", "cell": {"a": 6.944, "b": 20.42, "c": 5.836, "beta": 114.15}, "sites": [["P", "4e", 0.2165, 0.0462, 0.2966], ["P", "4e", 0.2263, 0.1668, 0.6957], ["Se", "4e", 0.0584, 0.6918, 0.1571], ["Se", "4e", 0.0705, 0.6048, 0.4359], ["Se", "4e", 0.2267, 0.0569, 0.6822], ["Se", "4e", 0.495, 0.6908, 0.8925], ["Se", "4e", 0.4959, 0.6034, 0.1653]]}}, "values": {"volume_Å3_per_atom": 29.07, "density_g_per_cm3": 3.73, "formation_energy_eV_per_atom": -0.037, "band_gap_eV": 1.51, "least_direct_gap_eV": 1.51, "magnetic_order": "none"}, "measured": ["Measured at 295 K: a = 6.944 Å, b = 20.420 Å, c = 5.836 Å and β = 114.15° (Blachnik et al., Acta Crystallographica C, 1994; COD 2009739). The relaxed volume is 7.8% larger. In the measured cell, the relaxed fractional coordinates put every atom within 0.07 Å of its measured place."], "notes_on_the_results": {"notes": ["Relaxed P₂Se₅: space group P2_1/c, 28 atoms in the primitive cell, 29.07 Å³ per atom, 3.73 g/cm³", "Neighbours: P1 and P2 have 3 Se at 2.25 to 2.27 Å. Se1, Se2, Se4 and Se5 have 1 P at 2.25 to 2.26 Å and 1 Se at 2.41 to 2.42 Å (P–Se–Se 102 to 103°). Se3 has 2 P at 2.26 and 2.27 Å (96° apart).", "The strongest bonds, judged by their lengths, form separate P₂Se₅ groups, and the shortest contact between those is Se–Se at 3.58 Å.", "Formation energy: −0.037 eV per atom, from black P (space group Cmce; measured enthalpies usually start from red P or else from white P, which lies higher) and trigonal Se (space group P3_121).", "Magnetism: no moments survive from a start with parallel spins.", "Band gap (r²SCAN): 1.51 eV, direct, at a point near k = (0.06, 0.01, −0.46). Here k is in the reciprocal axes of the conventional cell."]}, "run_times": {"this_calculation": ["ABINIT, r²SCAN single point (28 atoms, 9 k-points, spin-polarised, light settings): 9.4 min on 16 vCPUs (AMD EPYC).", "The learned potential PET-OMat, finite-difference Hessian to precondition DFT's relaxation, 2 runs (28 atoms): 10 s each on 4 vCPUs (AMD EPYC).", "ABINIT, r²SCAN relaxation, 2 runs (28 atoms): 30 min (9 k-points, 6 steps) and 33 min (30 k-points, 3 steps) on 16 vCPUs (AMD EPYC).", "ABINIT, r²SCAN single point with band energies (28 atoms, 16 k-points, bands at 145 k-points): 29 min on 16 vCPUs (AMD EPYC).", "Together these used 27 vCPU-hours."]}}